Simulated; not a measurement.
{"formula": "C9H20O4S2", "space_group": "P-1", "property": "refractive index and optical absorption", "method": {"name": "r²SCAN+rVV10 by independent particles, moved to HSE06's gap, without excitons, local fields, phonons or spin–orbit coupling", "program": "dft", "known_error": "In our tests on three crystals of molecules or rare-gas atoms the refractive index was 6 to 9% too high, partly because their relaxed cells are denser than the measured ones."}, "notes": ["The onsets rest on HSE06's gap, which is too narrow in such crystals, and leave out excitons, which lower a real edge and so take back much of that error, or reverse it. In our two tests, that gap lay 0.3 and 0.4 eV above the measured edge of absorption.", "The remaining notes are on the crystal's structure and ground state.", "In a crystal of molecules, the gap in r²SCAN+rVV10 was typically 35 to 45% narrower than by G₀W₀ in our tests."], "structure": {"cell": {"a": 5.413, "b": 7.914, "c": 13.654, "alpha": 97.12, "beta": 95.99, "gamma": 90.72}, "sites": [["C", "2i", 0.0274, 0.2505, -0.0003], ["C", "2i", 0.0418, 0.2759, 0.1127], ["C", "2i", 0.176, 0.1567, 0.6037], ["C", "2i", 0.2399, 0.7611, 0.0488], ["C", "2i", 0.2514, 0.7864, 0.1618], ["C", "2i", 0.2707, 0.651, 0.5654], ["C", "2i", 0.3122, 0.2852, 0.1574], ["C", "2i", 0.3355, 0.6769, 0.677], ["C", "2i", 0.4399, 0.171, 0.6555], ["H", "2i", 0.0506, 0.6068, 0.8622], ["H", "2i", 0.0556, 0.8295, 0.8616], ["H", "2i", 0.1237, 0.1348, 0.9745], ["H", "2i", 0.0694, 0.6528, 0.5501], ["H", "2i", 0.1265, 0.355, 0.9738], ["H", "2i", 0.0732, 0.2719, 0.623], ["H", "2i", 0.0747, 0.0476, 0.6231], ["H", "2i", 0.1642, 0.6802, 0.1908], ["H", "2i", 0.1653, 0.9043, 0.1901], ["H", "2i", 0.1839, 0.14, 0.5235], ["H", "2i", 0.2634, 0.5726, 0.7121], ["H", "2i", 0.268, 0.7973, 0.7111], ["H", "2i", 0.3367, 0.6449, 0.0246], ["H", "2i", 0.3391, 0.8669, 0.0239], ["H", "2i", 0.3326, 0.5289, 0.5318], ["H", "2i", 0.3509, 0.7523, 0.5301], ["H", "2i", 0.41, 0.168, 0.1371], ["H", "2i", 0.4149, 0.3929, 0.1366], ["H", "2i", 0.4564, 0.7184, 0.3608], ["H", "2i", 0.4546, 0.9441, 0.3605], ["O", "2i", 0.2308, 0.1667, 0.3237], ["O", "2i", 0.2342, 0.4787, 0.3221], ["O", "2i", 0.3181, 0.0496, 0.8155], ["O", "2i", 0.3195, 0.3625, 0.8142], ["S", "2i", 0.3383, 0.3154, 0.2894], ["S", "2i", 0.433, 0.2003, 0.7863]], "relaxed_in": "r²SCAN+rVV10", "starting_structure": "a measured one from the Crystallography Open Database"}, "values": {"refractive_index_at_long_wavelengths": 1.62, "electronic_permittivity": 2.61, "refractive_index_at_589_nm": 1.63, "refractive_index_at_589_nm_by_polarisation": {"at 30° from a": 1.61, "nearly perpendicular to the ac plane": 1.63, "at 36° from c": 1.64}, "birefringence_at_long_wavelengths": 0.024, "birefringence_at_589_nm": 0.026, "abbe_number": 68, "onset_of_direct_absorption_at_1_per_μm_eV": 7.86, "onset_above_band_gap_eV": 0.61, "onset_of_direct_absorption_at_10_per_μm_eV": 8.49, "direct_absorption_at_589_nm_per_μm": 0, "efficiency_of_an_ideal_solar_cell_0.5_μm_thick_by_direct_absorption_percent": 0.0}, "ground_state": {"method": "r²SCAN+rVV10", "program": "dft", "energy_above_hull_meV_per_atom": 111, "magnetic_order": "none"}, "notes_on_the_results": {"notes": ["Every transition is moved up by 1.10 eV, which makes the least direct gap 7.27 eV, as in HSE06. That is also its band gap, to within 0.02 eV.", "The transition across r²SCAN+rVV10's least direct gap, at Γ, is forbidden or nearly so: its Kane energy 2|p|²/m is under 0.01 eV. The first transition at that point whose mean Kane energy is 1 eV or more lies 1.12 eV higher.", "Direct absorption that is under 1 per μm, but can still matter in a thick piece, begins at the least direct gap of 7.27 eV.", "Some polarisation reaches 1 per μm at 7.76 eV, and at 8.07 eV all of them do, a spread of 0.30 eV. The first polarisation lies at 31° from c and the last at 19° from a, 84° apart.", "Up to 14 eV, the mean ε₂, smoothed by 0.1 eV, has a peak of 3.5 at 10.5 eV.", "The remaining notes are on the crystal's structure and ground state.", "Its volume ends 7% smaller than in the measured structure from which it began. The calculation leaves out thermal and zero-point expansion."]}, "run_times": {"this_property": ["HSE06 single point with band energies (70 atoms, 12 k-points, bands at 6 k-points): 25 s on 16 vCPUs (Intel Xeon).", "r²SCAN+rVV10 single point with independent-particle optics (70 atoms, 30 k-points, 253 bands, k·p interpolation between the k-points): 68 s on 16 vCPUs (Intel Xeon).", "r²SCAN+rVV10 single point with independent-particle optics (70 atoms, 30 k-points, 1 k-point for the optics, 113 empty bands): 50 s on 16 vCPUs (Intel Xeon).", "Together these used 38 vCPU-minutes."]}}